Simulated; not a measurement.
{"material": "amorphous Ti₂₈W₂₈Co₂₇N₁₇", "nominal_atomic_percent": {"Co": 27.0, "N": 17.0, "Ti": 28.0, "W": 28.0}, "how_its_cells_were_made": "The learned potential PET-OMat-S 1.0 cooled 6 melts of about 100 atoms (starting temperature 3600 to 3900 K) at 78 to 85 K/ps, with its pressure corrected to DFT's, to 45% of their starting temperature, and then to 300 K in a few ps. VASP, in r²SCAN at one k-point, with collinear spin from a ferromagnetic start, then relaxed each glass's atoms and volume at 0 K. Springs keep nitrogen atoms from pairing while a cell is hot, so a real melt might lose that nitrogen as gas. So fast a quench leaves more disorder than a real glass has, and the composition may really crystallise or unmix.", "cell": "Number 1 of 6. One cell's values scatter about the glass's.", "atoms_in_the_cell": {"Co": 27, "N": 17, "Ti": 28, "W": 28}, "structure": {"method": "A learned potential's quench, relaxed in r²SCAN by VASP.", "cubic_cell_side_angstrom": 10.895, "positions_angstrom": {"Co": [[9.69, 3.96, 7.25], [3.59, 9.6, 6.4], [0.02, 2.22, 0.78], [6.8, 8.34, 2.31], [5.78, 8.99, 7.31], [2.95, 4.86, 6.71], [9.45, 0.43, 1.82], [8.02, 8.76, 6.51], [3.73, 8.6, 8.84], [0.59, 6.32, 0.93], [7.65, 1.21, 3.21], [3.74, 0.54, 4.34], [10.45, 7.62, 7.43], [2.5, 1.63, 0.42], [5.87, 2.1, 4.44], [0.81, 1.47, 9.57], [1.31, 4.42, 10.24], [8.03, 0.46, 5.69], [2.79, 10.2, 2.14], [3.53, 2.43, 9.2], [2.21, 8.76, 10.71], [0.0, 9.63, 9.46], [7.97, 2.49, 8.74], [9.53, 4.71, 4.8], [7.38, 4.4, 7.42], [4.51, 8.41, 1.09], [0.1, 9.94, 2.71]], "N": [[6.15, 3.15, 0.66], [2.6, 2.11, 4.71], [4.57, 6.63, 4.8], [1.9, 7.82, 4.39], [3.68, 5.09, 2.01], [1.84, 4.51, 3.65], [10.62, 5.41, 10.32], [6.11, 9.11, 4.01], [10.41, 9.69, 4.53], [2.82, 1.37, 7.7], [3.25, 2.62, 1.84], [6.69, 5.65, 3.89], [8.51, 7.71, 4.87], [10.4, 7.18, 2.39], [9.59, 10.58, 8.39], [1.66, 9.92, 6.59], [9.07, 4.75, 2.95]], "Ti": [[1.63, 9.8, 4.55], [1.59, 0.99, 6.13], [0.86, 3.36, 5.01], [0.14, 5.43, 3.23], [2.66, 5.98, 4.68], [10.59, 7.72, 4.58], [0.57, 7.22, 9.54], [4.02, 8.45, 4.12], [6.47, 7.44, 4.99], [9.27, 5.12, 0.93], [5.86, 10.5, 5.46], [5.27, 6.16, 2.55], [9.6, 8.48, 1.07], [9.3, 0.6, 10.13], [1.74, 3.97, 1.7], [2.79, 5.65, 8.88], [8.31, 6.62, 3.12], [7.0, 4.51, 10.26], [4.33, 3.94, 0.31], [1.7, 1.35, 3.0], [10.41, 9.86, 6.67], [2.06, 10.44, 8.55], [3.64, 3.52, 3.58], [1.55, 8.1, 2.32], [5.09, 1.8, 1.81], [8.33, 9.56, 3.93], [7.14, 3.94, 2.88], [1.84, 7.89, 6.67]], "W": [[4.38, 7.01, 6.95], [7.26, 7.28, 0.17], [5.27, 10.33, 2.64], [9.94, 3.43, 9.7], [8.08, 2.37, 0.77], [9.83, 2.84, 2.82], [10.03, 1.55, 7.38], [8.62, 8.59, 8.96], [4.97, 6.59, 10.0], [4.04, 10.67, 10.81], [7.51, 10.85, 7.97], [0.83, 10.67, 0.57], [8.75, 6.29, 6.37], [9.05, 5.97, 9.11], [5.57, 4.79, 5.44], [1.35, 3.2, 7.94], [3.79, 2.59, 6.36], [6.08, 1.53, 10.0], [8.39, 2.77, 5.43], [3.01, 6.41, 0.75], [10.2, 0.85, 4.53], [4.63, 0.31, 8.06], [6.06, 9.34, 9.72], [7.18, 10.51, 0.87], [6.7, 6.68, 8.04], [6.26, 2.13, 6.96], [5.07, 4.34, 8.29], [0.5, 5.45, 6.72]]}}, "density": {"method": "The volume that VASP's r²SCAN gave after the learned potential's quench.", "known_error": "Against 31 measured amorphous metals it was 3% high on average, and its root-mean-square error in a change was 9%.", "g_per_cm3": 10.7}}